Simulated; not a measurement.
{"formula": "Y5IrIn4", "space_group": "P4/mmm", "property": "orbital make-up of the electronic states", "method": {"name": "r²SCAN, with Löwdin's projections of the states", "program": "our DFT code", "known_error": "In our tests on 61 crystals, our DFT code and VASP agreed within 0.05 eV on a centre and 1 point on a share nine times in ten, but another choice of orbitals often changes a share by 10 to 60% of itself, and typically moves a centre by 0.1 eV, or by 0.3 for an early metal's d and 0.7 for a metal's p."}, "notes": ["Our DFT code projects the states on free atoms' orbitals, made orthogonal by Löwdin's method, and our own script averages over energy, so counts and shares are approximate.", "A shell's centre is the mean energy of the middle 80% of its filled states, over all its element's atoms, and its marks are the means around their 10% and 90% points. Its count includes its share of the bonds, so a formally empty shell has one too.", "Energies are from the Fermi level, and states are counted down to −12 eV, or −17 for Y 4d, In 5s and In 5p. A shell may have gaps between its marks, so its centre is a mean and needn't be a level. Weight in a distant band can pull a mark far out, and the centre too.", "Densities of states are of both spins, and are converged to about 5%, except beside narrow peaks and in dips. Those at the Fermi level are averaged over about 0.1 eV, so beside a steep edge they take in its tail.", "The rest of the states lies in shells that aren't named, such as most elements' outer s, or in no orbital, as between the atoms. Most metals' empty p shells aren't projected on, so their neighbours' counts and shares take in part of that weight.", "The d shell of Y is wide enough to take in part of the neighbours' states, so its weight in the filled states and at the Fermi level can be too high.", "These states are calculated without spin–orbit coupling, which would split In 5p and Ir 5d."], "caution": "The crystal's structure or ground state is in some doubt; see the notes after the results.", "values": {"filled_shells": {"Y 4d": {"electrons_per_atom": 2.1, "centre_eV": -2.2, "lower_mark_eV": -5.3, "upper_mark_eV": -0.5}, "Ir 5d": {"electrons_per_atom": 8.1, "centre_eV": -2.71, "lower_mark_eV": -3.6, "upper_mark_eV": -1.4}, "In 5s": {"electrons_per_atom": 1.2, "centre_eV": -5.82, "lower_mark_eV": -7.5, "upper_mark_eV": -3.0}, "In 5p": {"electrons_per_atom": 2.3, "centre_eV": -2.2, "lower_mark_eV": -5.5, "upper_mark_eV": -0.7}}, "states_at_the_fermi_level_per_eV_per_atom": 0.45, "mean_states_per_eV_per_atom_in_ranges_from_the_fermi_level": {"−1.5 to 0 eV": 0.58, "−0.3 to 0 eV": 0.37, "0 to 0.3 eV": 0.67, "0 to 1.5 eV": 0.72}, "shares_at_the_fermi_level_percent": {"Y 4d": 54, "In 5p": 21, "Ir 5d": 15, "In 5s": 4, "the rest": 7}, "states_at_the_fermi_level_per_eV_per_atom_of_its_element": {"Y 4d": 0.49, "Ir 5d": 0.66, "In 5s": 0.041, "In 5p": 0.23}}, "structure": {"cell": {"a": 3.463, "c": 21.005}, "sites": [["Y", "1a", 0, 0, 0], ["Y", "2g", 0, 0, 0.209], ["Y", "2g", 0, 0, 0.4208], ["Ir", "1d", 0.5, 0.5, 0.5], ["In", "2h", 0.5, 0.5, 0.1043], ["In", "2h", 0.5, 0.5, 0.3117]], "relaxed_in": "r²SCAN", "starting_structure": "a calculated one from the Alexandria database"}, "ground_state": {"method": "r²SCAN", "program": "our DFT code", "energy_above_hull_meV_per_atom": 34, "magnetic_order": "ferrimagnetic", "kind_of_order_is_decided_in_this_method": false}, "notes_on_the_results": {"notes": ["Within 1.5 eV of the Fermi level the density of states, per eV and atom and averaged over about 0.1 eV, is highest (0.84) at +0.90 eV. Within 1.5 eV of the Fermi level it is lowest (0.33) at −0.25 eV.", "The remaining notes are on the crystal's structure and ground state.", "The magnetic order is undecided, since the lowest states are too close to rank with confidence. DFT often gives a metal weak moments that the real one lacks, so this one's may not be real."]}, "run_times": {"this_property": ["Our DFT code, r²SCAN single point with density of states (10 atoms, 300 k-points, 1,444-point k-mesh for the density of states, spin-polarised): 48 s on 16 vCPUs (AMD EPYC)."]}}